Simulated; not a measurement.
{"formula": "Sc2AuZn", "space_group": "P4/mmm", "property": "Mössbauer parameters", "of": {"nucleus": "197Au"}, "method": {"name": "r²SCAN", "program": "dft", "known_error": "Those of linear gold(I) were 11 to 38% too small, and those of square-planar gold(III) up to 1.9 mm/s off, most of all where the measured one is near zero."}, "notes": ["Spin–orbit coupling is left out, which can move the gradients at and beside Au. In our tests it moved some heavy elements' by next to nothing, and Bi's in Bi₂Se₃ by over half.", "The line was fitted to shifts from −1.47 to +2.45 mm/s, so one outside that range may be further off."], "caution": "The crystal's structure or ground state is in some doubt; see the notes after the results.", "values": {"sites": {"Au": {"isomer_shift_mm_per_s": null, "quadrupole_splitting_mm_per_s": 1.37, "Vzz_1e21_V_per_m2": 12.9, "asymmetry": 0, "Vzz_axis": "along c"}}}, "structure": {"cell": {"a": 4.728, "c": 3.377}, "sites": [["Sc", "2e", 0, 0.5, 0.5], ["Au", "1a", 0, 0, 0], ["Zn", "1c", 0.5, 0.5, 0]], "relaxed_in": "r²SCAN", "starting_structure": "a calculated one from the Open Quantum Materials Database"}, "ground_state": {"method": "r²SCAN", "program": "dft", "energy_above_hull_meV_per_atom": 0, "magnetic_order": "none"}, "notes_on_the_results": {"notes": ["The parameters are for atoms at rest. Velocities are for the γ ray of 77.3 keV. The splitting has the sign of eQVzz, for the ground level's tabulated quadrupole moment Q of +547 mb (Stone, IAEA, INDC(NDS)-0833, 2021).", "At Au the isomer shift comes out as +5.65 mm/s.", "By Löwdin's projections in the DFT code, Au's d orbitals hold 9.57 electrons, and dxy + dx²−y² − (dxz + dyz)/2 − dz² is −0.01, with z along the axis of Vzz. These counts move charge from anions to cations, so they compare only between sites with like neighbours, and to about 0.03 electron. A positive imbalance makes Vzz more positive, but uneven p orbitals, which aren't counted, often outweigh it.", "The isomer shift is against a source in Pt, from the density at the nucleus by a straight line that is fitted to the measured shifts of 12 sites. It misses those by nearly a fifth of their range, so the shift isn't given as a value.", "The remaining notes are on the crystal's structure and ground state.", "Learned potentials relaxed some other structures of this formula and put them higher, and DFT didn't calculate them, so one may still be lower."]}, "run_times": {"this_property": ["r²SCAN single point with electric field gradients (4 atoms, 13,294 k-points): 35 s on 4 vCPUs (AMD EPYC).", "r²SCAN single point with electric field gradients on a coarser k-mesh as a check (4 atoms, 4,896 k-points): 20 s on 4 vCPUs (Intel Xeon).", "r²SCAN single point (4 atoms, 2,816 k-points): 10 s on 4 vCPUs (AMD EPYC).", "Together these used 4.3 vCPU-minutes."]}}